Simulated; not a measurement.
{"formula": "ScMn3Rh4", "space_group": "Im-3m", "property": "relaxed structure and formation energy", "method": {"name": "r²SCAN", "program": "dft", "known_error": "On magnetic metals in our tests, it missed measured formation enthalpies by 0.08 eV per atom and volumes by 2% on average. Its competing phases and elements may have used any of our builds. Put on one zero, their energies agreed within 0.13 meV per atom in nine of ten, but about one magnetic run in fifty ended in another state."}, "notes": ["A learned potential took the relaxation's first steps, and DFT finished it. No distortion of lower symmetry was looked for, except any that an order of spins or orbitals brings, so the crystal may be unstable against one.", "The hull is built from a list of measured and predicted phases of these elements, in the same method. Most of those were relaxed by a learned potential and then loosely by DFT, which in a few left the potential's cell as it was.", "In our tests the cohesive energies of 22 transition metals missed by 0.4 eV per atom on average, and a compound carries its elements' errors in proportion.", "The states at the Fermi level are averaged over about 0.1 eV.", "The formation energy is relative to hcp Sc (ferromagnetic in r²SCAN, unlike the real metal; the moments lower that metal by about 40 meV per Sc atom), antiferromagnetic δ-Mn (lower in r²SCAN than its usual form) and fcc Rh.", "Our list of phases has no other structure of this formula, so none was compared.", "r²SCAN can give a metal moments that are too large, or that the real one lacks, and can choose the wrong order.", "r²SCAN's large moments on Mn made several metals' volumes over 5% too large in our tests."], "values": {"formation_energy_eV_per_atom": -0.613, "energy_above_hull_meV_per_atom": 0, "cohesive_energy_eV_per_atom": 5.05, "band_gap_eV": 0.0, "states_at_fermi_level_per_eV_per_atom": 0.66, "unenhanced_sommerfeld_coefficient_mJ_per_K2_per_mol_of_atoms": 1.56, "density_g_per_cm3": 8.9, "volume_Å3_per_atom": 14.49, "magnetic_order": "ferromagnetic", "kind_of_order_is_decided_in_this_method": true, "net_moment_μB_per_formula_unit": 12.96, "dimensions_of_bonding": 3, "is_polar": false, "nearest_neighbours_Å": {"Mn–Rh": 2.66, "Sc–Rh": 2.66}, "neighbours": {"Sc": "8 Rh at 2.66 Å and 6 Mn at 3.07 Å", "Mn": "8 Rh at 2.66 Å, 2 Sc at 3.07 Å and 4 Mn at 3.07 Å", "Rh": "2 Sc at 2.66 Å, 6 Mn at 2.66 Å and 6 Rh at 3.07 Å"}, "lowest_mixture_of_other_formulas": [{"formula": "MnRh", "space_group": "Pm-3m", "share_of_atoms": 0.5, "formation_energy_eV_per_atom": -0.42, "structure_is_from": "the Materials Project"}, {"formula": "ScMnRh2", "space_group": "P4/mmm", "share_of_atoms": 0.5, "formation_energy_eV_per_atom": -0.796, "structure_is_from": "OQMD"}], "energy_above_that_mixture_meV_per_atom": -5}, "structure": {"cell": {"a": 6.143}, "sites": [["Sc", "2a", 0, 0, 0], ["Mn", "6b", 0, 0.5, 0.5], ["Rh", "8c", 0.25, 0.25, 0.25]], "relaxed_in": "r²SCAN", "before_relaxation": {"source": "a calculated one from the Alexandria database", "space_group": "Im-3m", "cell": {"a": 6.169}, "sites": [["Sc", "2a", 0, 0, 0], ["Mn", "6b", 0, 0.5, 0.5], ["Rh", "8c", 0.25, 0.25, 0.25]]}}, "run_times": {"relaxation_and_ground_state": ["The learned potential PET-OMat, first guess at the structure, which DFT may not use (8 atoms): 9 s on 4 vCPUs (AMD EPYC).", "r²SCAN single point, 6 runs (spin-polarised): from 8 s (8 atoms, 5×5×5 k-mesh) to 15 s (16 atoms, 256 k-points, light settings) on 4 vCPUs (AMD EPYC), summing to 65 s.", "r²SCAN single point, 4 runs (spin-polarised): from 10 s (16 atoms, 256 k-points, light settings) to 34 s (16 atoms, 360 k-points) on 16 vCPUs (AMD EPYC), summing to 86 s.", "r²SCAN relaxation (8 atoms, 7×7×7 k-mesh, spin-polarised, 5 steps): 15 s on 4 vCPUs (AMD EPYC).", "r²SCAN relaxation, 2 runs (16 atoms, spin-polarised): 31 s (180 k-points, 6 steps) and 43 s (360 k-points, 4 steps) on 16 vCPUs (AMD EPYC).", "r²SCAN single point with band energies (8 atoms, 10×10×10 k-mesh, bands at 96 k-points, spin-polarised): 11 s on 16 vCPUs (AMD EPYC).", "Together these used 52 vCPU-minutes."]}}